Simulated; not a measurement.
{"formula": "Zr2Rh2Ge", "space_group": "C2/c", "property": "relaxed structure and formation energy", "method": {"name": "r²SCAN", "program": "dft", "known_error": "On alloys and other crystals with few anions or none in our tests, it missed measured formation enthalpies by 0.05 eV per atom and volumes by 1.5% on average. Its competing phases and elements may have used any of our builds. Put on one zero, their energies agreed within 0.13 meV per atom in nine of ten, but about one magnetic run in fifty ended in another state."}, "notes": ["A learned potential took the relaxation's first steps, and DFT finished it. No distortion of lower symmetry was looked for, except any that an order of spins or orbitals brings, so the crystal may be unstable against one.", "The hull is built from a list of measured and predicted phases of these elements, in the same method. Most of those were relaxed by a learned potential and then loosely by DFT, which in a few left the potential's cell as it was.", "In our tests the cohesive energies of 22 transition metals missed by 0.4 eV per atom on average, and a compound carries its elements' errors in proportion.", "The states at the Fermi level are averaged over about 0.1 eV.", "The formation energy is relative to ω-Zr (lower in r²SCAN than its usual form), fcc Rh and diamond Ge.", "Our list of phases has no other structure of this formula, so none was compared."], "structure": {"cell": {"a": 9.364, "b": 5.718, "c": 6.794, "beta": 107.37}, "sites": [["Zr", "8f", 0.1614, 0.1138, 0.1598], ["Rh", "8f", 0.1216, 0.3829, 0.471], ["Ge", "4e", 0, 0.7273, 0.25]], "relaxed_in": "r²SCAN", "before_relaxation": {"source": "a calculated one from the Alexandria database", "space_group": "C2/c", "cell": {"a": 9.411, "b": 5.743, "c": 6.85, "beta": 107.39}, "sites": [["Zr", "8f", 0.1611, 0.1137, 0.158], ["Rh", "8f", 0.1208, 0.3815, 0.4703], ["Ge", "4e", 0, 0.7293, 0.25]]}}, "values": {"formation_energy_eV_per_atom": -0.871, "energy_above_hull_meV_per_atom": 80, "cohesive_energy_eV_per_atom": 6.1, "band_gap_eV": 0.0, "states_at_fermi_level_per_eV_per_atom": 0.58, "unenhanced_sommerfeld_coefficient_mJ_per_K2_per_mol_of_atoms": 1.38, "density_g_per_cm3": 8.82, "volume_Å3_per_atom": 17.36, "magnetic_order": "none", "dimensions_of_bonding": 3, "is_polar": false, "nearest_neighbours_Å": {"Rh–Ge": 2.53, "Zr–Rh": 2.72}, "neighbours": {"Zr": "6 Rh at 2.72 to 3.13 Å, 3 Ge (1 at 2.85, 1 at 2.89 and 1 at 3.11 Å) and 7 Zr at 3.35 to 3.64 Å", "Rh": "2 Ge at 2.53 and 2.56 Å, 6 Zr at 2.72 to 3.13 Å and 3 Rh (2 at 2.77 and 1 at 3.18 Å)", "Ge": "4 Rh (2 at 2.53 and 2 at 2.56 Å) and 6 Zr (2 at 2.85, 2 at 2.89 and 2 at 3.11 Å)"}, "lowest_mixture_of_other_formulas": [{"formula": "ZrRhGe", "space_group": "Pnma", "share_of_atoms": 0.6, "formation_energy_eV_per_atom": -1.005, "structure_is_from": "the Materials Project"}, {"formula": "ZrRh", "space_group": "Pnma", "share_of_atoms": 0.4, "formation_energy_eV_per_atom": -0.871, "structure_is_from": "the Materials Project"}], "energy_above_that_mixture_meV_per_atom": 80}, "notes_on_the_results": {"notes": ["No lower state came from starting with parallel or opposed spins."]}, "run_times": {"relaxation_and_ground_state": ["The learned potential PET-MAD, first guess at the structure, which DFT may not use (10 atoms): 15 s on 4 vCPUs (AMD EPYC).", "r²SCAN single point, 3 runs (10 atoms): from 13 s (180 k-points, light settings) to 28 s (48 k-points, spin-polarised) on 4 vCPUs (Intel Xeon), summing to 55 s.", "r²SCAN single point, 9 runs: from 7 s (10 atoms, 192 k-points, spin-polarised, light settings) to 21 s (20 atoms, 90 k-points, spin-polarised, light settings) on 16 vCPUs, summing to 1.8 min.", "r²SCAN relaxation (10 atoms, 240 k-points, 6 steps): 35 s on 16 vCPUs (Intel Xeon).", "r²SCAN single point with band energies (10 atoms, 245 k-points, bands at 320 k-points): 17 s on 16 vCPUs (Intel Xeon).", "Together these used 48 vCPU-minutes."]}}